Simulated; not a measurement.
{"material": "amorphous Ga₂Si₂O₇ on Ge", "family": "amorphous insulators on silicon, germanium and other cubic channels", "design": {"channel": "Ge", "host": "Ga", "guest": "Si", "share": 0.5, "nitrogen": 0}, "what": "band alignment of amorphous Ga₂Si₂O₇ and Ge(001), as the mean of 10 stacks", "method": "A stack is periodic, with two abrupt interfaces on Ge(001), and has no native oxide, interlayer, hydrogen or fixed charge. The insulator has just enough extra anions to take the electrons of the faces' cut bonds. The insulator was melted and quenched between the faces by the learned potential PET-MAD, with every mass set to 25 u, under restraints that keep the channel whole, its back bonds free of anions, the anions apart and the film unpolarised. Then r²SCAN relaxed it for up to about eight steps at one k-point, with the channel's inner planes held, and lined up the two sides by the potentials at their atoms. The insulator's edges are medians over 6 cells of the glass alone, which PET-MAD quenched and r²SCAN relaxed. They are from PBE0 with 1/ε∞ of exact exchange, in one snapshot of PET-MAD's zero-point and 300 K vibrations. The channel's edges are HSE06's at r²SCAN's lattice, with the valence edge raised as spin–orbit coupling raises r²SCAN's. The code is our DFT code, but for the channel's lattice and spin–orbit shift and the glass's ε∞, which are VASP's. The optical permittivity is from r²SCAN in VASP.", "check_against_measurements": {"summary": "This method failed its check, against internal photoemission from one group on 12 channels and photoemission from seven groups on silicon. Between channels, a change in the insulator's conduction edge over the channel's valence edge was 0.68 eV off (root mean square), where 0.5 was allowed and predicting no change gives 0.70. A change of insulator was 0.69 eV off for electrons, against 0.64, and 0.87 for holes, against 0.92. Without silica, both were about twice as far off as predicting no change. Against internal photoemission, the conduction edges of insulators other than silica lay 0.5 eV too low on silicon, on average, and 0.5 eV too high on germanium. Barriers for holes were 0.7 eV too high on average, and Al₂O₃'s and HfO₂'s on silicon 0.9 to 2.3 eV too high. Nine of the alloy channels weren't compared, SiGe among them. The channel's gap, which the barrier for electrons subtracts, is unchecked, as are the density, the permittivity and the bonds.", "properties": {}}, "caveats": ["The potential feels no long-range field, and it sets where the ions near the interface end up, and so the interface's dipole. Melting eight pairs again in r²SCAN moved their mean barriers by up to 0.7 eV, and the standard errors leave that out.", "A stack has a gap if r²SCAN gives it over 0.3 eV at its one k-point. The others are averaged in, and the mean is unsound if they are the majority.", "By our own rule, a cell is partly crystallised if its cations' strongest Bragg peak is over half a perfect crystal's. Glassy ones have 0.15 to 0.4 of it, and some lie between.", "The hybrid's gaps of these glasses can miss those of real films by about 2 eV either way. Silica's is 9.9 eV against a measured 8.9 (Afanas'ev and Stesmans, 2000)."], "percent_of_stacks_with_a_gap": 100.0, "channel_gap_ev": 0.618, "values": {"electron_barrier_ev": 2.037, "hole_barrier_ev": 4.182, "insulator_gap_ev": 6.837, "density_g_cm3": 3.171, "optical_permittivity": 2.478}, "standard_errors_of_sampling": {"electron_barrier_ev": 0.161, "hole_barrier_ev": 0.178, "insulator_gap_ev": 0.09, "density_g_cm3": 0.042, "optical_permittivity": 0.021}, "standard_deviation_between_stacks_ev": 0.439, "with_the_glass_edges_from": {"r2scan": {"electron_barrier_ev": 0.926, "hole_barrier_ev": 2.117}, "hse06": {"electron_barrier_ev": 1.29, "hole_barrier_ev": 2.957}, "dielectric_dependent_pbe0_at_rest": {"electron_barrier_ev": 2.17, "hole_barrier_ev": 4.447}}, "partly_crystallised_but_counted_with_the_rest": {"stacks": "0 of 10", "cells_of_the_glass": "0 of 6"}, "definitions": "The barrier for holes is the channel's valence edge less the insulator's, and that for electrons is the insulator's conduction edge less the channel's. By our own rule, the glass's valence edge passes over one filled level for every 20 anions, which in oxides usually puts it 0.2 to 0.7 eV under the highest, and with nitrogen can put it further. Its conduction edge passes over up to as many empty levels that are spread over fewer than ten atoms.", "run_times": ["r²SCAN and HSE06 on the channel's crystal in our DFT code (8 atoms): 44 s on 16 vCPUs (Intel Xeon).", "melt, quench and vibrations of the glass with PET-MAD, 6 runs (121 atoms): 2,472 to 2,570 s each on 4 vCPUs (AMD EPYC).", "r²SCAN relaxation of the glass in our DFT code, 6 runs (121 atoms): 271 to 536 s each on 16 vCPUs (AMD EPYC, Intel Xeon).", "levels of the glass in our DFT code, once with HSE06 and twice with dielectric-dependent PBE0, 6 runs (121 atoms): 306 to 722 s each on 16 vCPUs (AMD EPYC).", "melt and quench of the insulator on the channel with PET-MAD, 10 runs (247 atoms): 637 to 1,507 s each on 16 vCPUs (AMD EPYC).", "r²SCAN relaxation of the stack in our DFT code, 10 runs (247 atoms): 247 to 859 s each on 16 vCPUs (AMD EPYC, Intel Xeon)."]}